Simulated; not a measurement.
{"formula": "Sn4OF6", "space_group": "P2_12_12_1", "property": "refractive index and optical absorption", "method": {"name": "r²SCAN by independent particles, moved to HSE06's gap, without excitons, local fields, phonons or spin–orbit coupling", "program": "dft", "known_error": "In our tests on 54 crystals with direct gaps over 1.2 eV, it missed the refractive index measured below the gap by 3% on average, while Abbe numbers were about a quarter too high, and absorption near the edge was often only half the measured."}, "notes": ["The onsets share the error of HSE06's gap. In our tests on 31 oxides and halides of Zn, Cd, Ga, In, Ge, Sn or Sb, HSE06's gap was nearly always narrower than the measured one, by 0.55 eV on average.", "Coordinates of k are in the reciprocal axes of the conventional cell.", "The remaining notes are on the crystal's structure and ground state.", "The gap of a halide in r²SCAN is typically 25 to 35% too narrow, by our tests."], "structure": {"cell": {"a": 4.944, "b": 10.813, "c": 16.081}, "sites": [["Sn", "4a", 0.0374, 0.0288, 0.1911], ["Sn", "4a", 0.0357, 0.7004, 0.681], ["Sn", "4a", 0.0367, 0.9118, 0.5138], ["Sn", "4a", 0.1404, 0.3064, 0.5912], ["O", "4a", 0.1652, 0.8685, 0.6332], ["F", "4a", 0.1326, 0.7879, 0.7954], ["F", "4a", 0.1481, 0.2373, 0.9662], ["F", "4a", 0.1507, 0.5261, 0.4255], ["F", "4a", 0.153, 0.7205, 0.2978], ["F", "4a", 0.1988, 0.1209, 0.6194], ["F", "4a", 0.2284, 0.7641, 0.9644]], "relaxed_in": "r²SCAN", "starting_structure": "a calculated one from the Materials Project"}, "values": {"refractive_index_at_long_wavelengths": 1.85, "electronic_permittivity": 3.44, "refractive_index_at_589_nm": 1.92, "refractive_index_at_589_nm_by_polarisation": {"along a": 1.93, "along b": 1.9, "along c": 1.92}, "birefringence_at_long_wavelengths": 0.021, "birefringence_at_589_nm": 0.03, "abbe_number": 18, "onset_of_direct_absorption_at_1_per_μm_eV": 4.46, "onset_above_band_gap_eV": 0.52, "onset_of_direct_absorption_at_10_per_μm_eV": 4.57, "direct_absorption_at_589_nm_per_μm": 0, "efficiency_of_an_ideal_solar_cell_0.5_μm_thick_by_direct_absorption_percent": 0.0}, "ground_state": {"method": "r²SCAN", "program": "dft", "energy_above_hull_meV_per_atom": 0, "magnetic_order": "none"}, "notes_on_the_results": {"notes": ["Every transition is moved up by 0.58 eV, which makes the least direct gap 4.41 eV, as in HSE06. The band gap in HSE06 is 3.95 eV, and without phonons nothing is absorbed between the two.", "The transition across r²SCAN's least direct gap, at a point near k = (0.33, 0, 0), is weak: its Kane energy 2|p|²/m is 0.03 eV, as a mean over polarisations (0.10 along a, 0.00 along b and 0.00 along c). The first transition at that point whose mean Kane energy is 1 eV or more lies 0.44 eV higher.", "The polarisations' onsets lie close together: their spread, from where one reaches 1 per μm to where all do, is 0.03 eV.", "Up to 11 eV, the mean ε₂, smoothed, has a peak of 5.9 at 5.5 eV."]}, "run_times": {"this_property": ["HSE06 single point with band energies (44 atoms, 6 k-points, bands at 6 k-points): 97 s on 32 vCPUs (AMD EPYC).", "r²SCAN single point with independent-particle optics, 2 runs (44 atoms, 30 k-points): 71 s (1 k-point for the optics, 88 empty bands) and 20 min (166 empty bands) on 16 vCPUs (AMD EPYC).", "Together these used 6.5 vCPU-hours."]}}